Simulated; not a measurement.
{"formula": "BaTiTeO6", "space_group": "P312", "property": "Seebeck coefficient against doping and temperature", "of": {"carriers": "electrons"}, "method": {"name": "Boltzmann equation at a constant relaxation time, on r²SCAN's bands with spin–orbit coupling", "program": "The DFT code and BoltzTraP2 26.3.1", "known_error": "In our only tests with gaps over 1 eV in r²SCAN, on three oxides and TiCoSb, whose gaps reach 2.2 eV, it fell short of all 14 measured coefficients, typically by a third."}, "notes": ["BoltzTraP2 interpolated the bands from 65 k-points that symmetry leaves distinct, and misses further points near the edges by about 1 meV.", "Each mass is that of one parabolic band with as many electrons and the same conductivity or Seebeck coefficient.", "While one sign of carrier conducts, the coefficient depends on how the relaxation time changes with energy, and not on its length. The second set of values has scattering in proportion to the density of states, which in doped crystals missed measurements by more, nearly always falling short, and sometimes had the wrong sign.", "The highest power factor is sought among the dopings of 10¹⁷ to 10²¹ per cm³ that give the coefficient the carriers' own sign, and leave the Fermi level within 0.5 eV of the gap.", "Doping only moves the Fermi level in the static crystal's bands, which is crude at 10²¹ per cm³. Phonon drag and polarons are left out, and whether the crystal can be so doped or so heated isn't calculated.", "The remaining notes are on the crystal's structure and ground state.", "The gap in r²SCAN is typically 20 to 30% too narrow, by our tests."], "caution": "Some of these results are doubtful; see the notes after them.", "values": {"net_doping_per_cm3": [1e+18, 1e+19, 1e+20, 1e+21], "seebeck_coefficient_microvolt_per_K": {"300 K": [-511, -316, -142, -37], "600 K": [-612, -414, -225, -71], "900 K": [-665, -467, -272, -98]}, "seebeck_coefficient_with_scattering_by_density_of_states_microvolt_per_K": {"300 K": [-447, -253, -87, -24], "600 K": [-545, -348, -163, -43], "900 K": [-604, -406, -215, -61]}, "seebeck_coefficient_by_axis_microvolt_per_K": {"a": {"300 K": [-513, -318, -145, -38], "600 K": [-616, -418, -229, -72], "900 K": [-668, -470, -276, -99]}, "c": {"300 K": [-488, -292, -110, 18], "600 K": [-558, -360, -164, 10], "900 K": [-596, -397, -200, -11]}}, "conductivity_over_relaxation_time_1e18_per_ohm_m_s": {"300 K": [0.029, 0.29, 2.7, 20], "600 K": [0.026, 0.25, 2.4, 19], "900 K": [0.022, 0.22, 2.2, 18]}, "conductivity_over_relaxation_time_by_axis_1e18_per_ohm_m_s": {"a": {"300 K": [0.04, 0.4, 3.8, 29], "600 K": [0.036, 0.36, 3.5, 28], "900 K": [0.032, 0.32, 3.1, 26]}, "c": {"300 K": [0.0073, 0.071, 0.59, 1.2], "600 K": [0.0047, 0.046, 0.39, 1.1], "900 K": [0.003, 0.03, 0.27, 0.99]}}, "fermi_level_above_the_conduction_band_bottom_eV": {"300 K": [-0.09, -0.03, 0.06, 0.24], "600 K": [-0.24, -0.12, 0.02, 0.23], "900 K": [-0.41, -0.23, -0.04, 0.22]}, "conductivity_mass_in_electron_masses": {"300 K": [0.96, 0.97, 1.0, 1.4], "600 K": [1.1, 1.1, 1.2, 1.5], "900 K": [1.3, 1.3, 1.3, 1.6]}, "seebeck_mass_in_electron_masses": {"300 K": [1.1, 1.2, 1.2, 1.2], "600 K": [1.3, 1.3, 1.3, 1.2], "900 K": [1.3, 1.3, 1.3, 1.2]}, "highest_power_factor_over_relaxation_time_1e10_W_per_m_K2_s": {"300 K": 5.7, "600 K": 14, "900 K": 21}, "doping_at_that_power_factor_per_cm3": {"300 K": 2e+20, "600 K": 3e+20, "900 K": 4e+20}, "seebeck_coefficient_at_that_power_factor_microvolt_per_K": {"300 K": -116, "600 K": -150, "900 K": -166}, "gap_of_these_bands_eV": 2.96}, "structure": {"cell": {"a": 5.233, "c": 5.748}, "sites": [["Ba", "1a", 0, 0, 0], ["Ti", "1d", "1/3", "2/3", 0.5], ["Te", "1f", "2/3", "1/3", 0.5], ["O", "6l", 0.3937, 0.0057, 0.6904]], "relaxed_in": "r²SCAN", "starting_structure": "a calculated one, made by putting other elements into a structure from the Materials Project or the Crystallography Open Database and relaxing it with the learned potential PET-OMat"}, "ground_state": {"method": "r²SCAN", "program": "dft", "energy_above_hull_meV_per_atom": 0, "magnetic_order": "none"}, "notes_on_the_results": {"notes": ["The bands have a gap of 2.96 eV, against a gap of 2.96 eV without spin–orbit coupling.", "Within 0.3 eV of their bottom, the conduction bands have minima at Γ (one valley).", "The values without an axis are for grains of all orientations side by side. It can conduct under 5% as well along c as it does at best, so the coefficient there is of little use."]}, "run_times": {"this_property": ["r²SCAN+SOC single point with band energies, 2 runs (9 atoms, 81 k-points): 9 s (bands at 44 k-points) and 12 s (bands at 49 k-points) on 16 vCPUs (AMD EPYC).", "BoltzTraP2, band interpolation and Boltzmann transport (9 atoms, 18 bands, 65 irreducible k-points): 8 s on 4 vCPUs (AMD EPYC).", "BoltzTraP2, band interpolation and search for valleys (9 atoms, 18 bands, 65 irreducible k-points): 2 s on 4 vCPUs (AMD EPYC).", "Together these used 6.3 vCPU-minutes."]}}